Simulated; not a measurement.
{"formula": "Na3GaSe3", "space_group": "P2_1/c", "property": "band gap under pressure", "method": {"name": "r²SCAN+rVV10, from cells of slightly less and more volume with the shape and atoms relaxed, at 0 K", "program": "dft", "known_error": "In our tests of r²SCAN on nine mostly stiff crystals without moments, the gap's dE/d ln V was on average 1.0 eV from the measured one and its dE/dP 7 meV per GPa, though a soft crystal's error per GPa can be many times that."}, "notes": ["The remaining notes are on the crystal's structure and ground state.", "The gap in r²SCAN+rVV10 is typically 20 to 30% too narrow, by our tests."], "structure": {"cell": {"a": 7.422, "b": 7.156, "c": 14.937, "beta": 118.9}, "sites": [["Na", "4e", 0.0603, 0.0292, 0.2836], ["Na", "4e", 0.2762, -0.0019, 0.1071], ["Na", "4e", 0.3142, 0.4975, 0.0996], ["Ga", "4e", 0.3311, 0.6425, 0.4162], ["Se", "4e", 0.0425, 0.7421, 0.9252], ["Se", "4e", 0.3437, 0.7423, 0.2686], ["Se", "4e", 0.3496, 0.203, 0.9282]], "relaxed_in": "r²SCAN+rVV10", "starting_structure": "a calculated one from the Materials Project"}, "values": {"gap_slope_with_pressure_meV_per_GPa": 112, "gap_slope_with_log_volume_eV": -2.79, "least_direct_gap_slope_with_log_volume_eV": -2.44, "hydrostatic_bulk_modulus_GPa": 25.0}, "ground_state": {"method": "r²SCAN+rVV10", "program": "dft", "energy_above_hull_meV_per_atom": 0, "band_gap_eV": 2.8, "magnetic_order": "none"}, "notes_on_the_results": {"notes": ["With 2% less and more volume (steps of 0.02 in ln V), and the shape and atoms relaxed, the pressure changes by +0.52 and −0.48 GPa, which is a bulk modulus of 25.0 GPa. Each 1% of volume changes a by 0.35%, b by 0.39% and c by 0.33%, and the angles too.", "The r²SCAN+rVV10 gap changes by +56 meV when squeezed and by −55 meV when stretched, so dE/d ln V is −2.79 eV and dE/dP is 111.7 meV per GPa.", "The least direct gap changes by +49 meV when squeezed and by −49 meV when stretched, so its dE/d ln V is −2.44 eV and its dE/dP is 97.9 meV per GPa."]}, "run_times": {"this_property": ["r²SCAN+rVV10 relaxation in a fixed cell, 7 runs (28 atoms, 60 k-points): from 52 s (2 steps) to 2.4 min (6 steps) on 16 vCPUs (AMD EPYC), summing to 12 min.", "r²SCAN+rVV10 single point with band energies, 3 runs (28 atoms, 18 k-points, bands at 40 k-points): 19 to 35 s each on 16 vCPUs (AMD EPYC), summing to 79 s.", "Together these used 3.5 vCPU-hours."]}}